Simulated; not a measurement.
{"formula": "SrLa5Mg6", "space_group": "Immm", "property": "plasma frequency and Fermi velocity", "method": {"name": "r²SCAN", "program": "The DFT code and BoltzTraP2 26.3.1", "known_error": "In our tests on 28 metals, its plasma frequencies missed the measured ones by 13% in the median and were mostly too high, most of all in the magnets Fe and FeSn, at 1.7 and 2.6 times the measured."}, "notes": ["BoltzTraP2 interpolated the bands from 1734 irreducible k-points. The sums over the Fermi surface are at 300 K, without spin–orbit coupling. The plasma frequency is Drude's, unscreened. All electrons are taken to have one mean free path λ, which isn't calculated. Correlations that make electrons heavier are left out.", "These are the figures of the magnetic order that is given, and can change much with that order."], "caution": "The crystal's structure or ground state is in some doubt; see the notes after the results.", "values": {"plasma_frequency_eV": 2.35, "rms_fermi_velocity_1e5_m_per_s": 2.71, "resistivity_times_mean_free_path_1e-16_ohm_m2": 27.1, "lowest_plasma_frequency_eV": 2.23, "highest_plasma_frequency_eV": 2.51, "resistivity_times_mean_free_path_along_best_axis_1e-16_ohm_m2": 22.7, "resistivity_times_mean_free_path_along_worst_axis_1e-16_ohm_m2": 30.5, "spin_polarisation_of_current_percent": -4}, "structure": {"cell": {"a": 5.68, "b": 8.024, "c": 17.011}, "sites": [["Sr", "2a", 0, 0, 0], ["La", "2d", 0.5, 0, 0.5], ["La", "4i", 0, 0, 0.3303], ["La", "4j", 0.5, 0, 0.1649], ["Mg", "4h", 0, 0.236, 0.5], ["Mg", "8l", 0, 0.2558, 0.1688]], "relaxed_in": "r²SCAN", "starting_structure": "a calculated one from the Alexandria database"}, "ground_state": {"method": "r²SCAN", "program": "dft", "energy_above_hull_meV_per_atom": 21, "magnetic_order": "ferromagnetic", "kind_of_order_is_decided_in_this_method": false}, "notes_on_the_results": {"notes": ["The plasma frequency is 2.51 eV along a, 2.31 along c and 2.23 along b, with a root mean square of 2.35.", "The resistivity times λ is 22.7 × 10⁻¹⁶ Ω m² along a, 29.5 along b and 30.5 along c, with a harmonic mean of 27.1.", "The mean plasma frequency is 1.63 eV for the majority spin and 1.70 eV for the minority spin, which add in squares. In these sums the two spins have 0.45 and 0.49 states per eV and atom, with root-mean-square velocities of 2.71 and 2.70 × 10⁵ m/s. With one relaxation time, the current's spin polarisation is 4%, in favour of the minority spin.", "The remaining notes are on the crystal's structure and ground state.", "The magnetic order is undecided, since the lowest states are too close to rank with confidence. DFT often gives a metal weak moments that the real one lacks, so this one's may not be real."]}, "run_times": {"this_property": ["r²SCAN single point with band energies, 10 runs (12 atoms, 240 k-points, spin-polarised): from 44 s (bands at 42 k-points) to 2.0 min (bands at 867 k-points) on 16 vCPUs (AMD EPYC), summing to 14 min.", "BoltzTraP2, band interpolation and Boltzmann transport, 5 runs (12 atoms, 16 bands): from 4 s (42 irreducible k-points) to 19 s (1,734 irreducible k-points) on 4 vCPUs (Intel Xeon), summing to 39 s.", "Together these used 3.7 vCPU-hours."]}}